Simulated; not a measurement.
{"material": "amorphous Ge₃₈As₃₂S₃₀", "family": "infrared chalcogenide glasses", "design": {"base": "Ge", "second": "S", "second_percent": 30, "third": "As", "third_percent": 32, "fourth": null, "fourth_percent": 0}, "nominal_atomic_percent": {"As": 32.0, "Ge": 38.0, "S": 30.0}, "method": "One cell of this glass, which learned potentials quenched from the melt and DFT then relaxed. One cell's values scatter about the glass's. The melts were cooled under a load, which was chosen to bring six trial glasses near their measured densities. So fast a quench leaves more disorder than a real glass has, and the composition may really crystallise or unmix. VASP then calculated the cells in r²SCAN+rVV10 at one k-point, without spin. A cell counts as relaxed if no force is over 0.15 eV/Å. A learned potential proposes how the ions follow a strain or a field, and directions in which it slides are pinned. That can leave one cell's modulus a fifth too high. The moduli are Voigt's averages, an upper bound. Neighbours are counted within 0.4 Å of the sum of their covalent radii but not across four-membered rings, and their means are over the atoms. The mean bond length averages each kind of bond's median. The formation energy is from the elements' crystals and molecules, whose runs had their own cutoff and k-meshes, with no correction. The electrons' responses are plain r²SCAN's. The spectrum is of independent electrons on a finer mesh, with the empty bands raised by HSE06's shift. Tauc's line is fitted where α is 100,000 to 400,000 per cm. The index is at 1550 nm, from that spectrum alone. The index leaves out the defects' absorption, below the Tauc gap or under 0.25 eV in r²SCAN. A nearly gapless cell's index can be a fifth from the others'.", "check_against_measurements": {"summary": "Against measurements on chalcogenide films and glasses, this method's mean error, and its root-mean-square error in a change, were: density 3% low and 4% (32 cases, and 1 with no value); Young's modulus 14% low and 20% (32 cases); index 7% high and 11% (18 cases); dielectric constant κ 4% high and 24% (8 cases, and 2 with no value); Tauc gap 22% low and 29% (27 cases). Over amorphous materials of all sorts, they were 1% high and 2% for 50 bond lengths, and 1% high and 13% for 53 coordination numbers. Between like materials the Tauc gap did no better than predicting no change. There were too few cases to judge dielectric constant κ. No formation energy or thermal conductivity was compared.", "properties": {"density": {"bar": "met", "least_change_taken_as_resolved": "10%"}, "Young's modulus": {"bar": "missed, with an error in a change of 20%, against a bar of 13% and 44% for predicting no change", "least_change_taken_as_resolved": "22%"}, "refractive index": {"bar": "missed, with an error in a change of 11%, against a bar of 3.5% and 22% for predicting no change", "least_change_taken_as_resolved": "13%"}, "mean bond length": {"bar": "missed, with an error in a change of 2.7% among films, against a bar of 2% and 22% for predicting no change", "least_change_taken_as_resolved": "4%"}, "mean coordination number": {"bar": "missed, with an error in a change of 13% (15% among films), against a bar of 10% and 69% for predicting no change", "least_change_taken_as_resolved": "17%"}}, "failed": {"Tauc gap, between like materials": "an error in a change of 29%, against a bar of 9% and 24% for predicting no change"}}, "atoms_in_the_cell": {"As": 32, "Ge": 38, "S": 30}, "density_g_per_cm3": 4.297, "youngs_modulus_gpa": 45.019, "mean_coordination": 3.1, "mean_bond_length_angstrom": 2.402, "formation_energy_ev_per_atom": -0.049, "refractive_index": 3.907, "tauc_gap_ev": 0.595, "bulk_modulus_gpa": 29.067, "shear_modulus_gpa": 18.125, "hse06_gap_between_levels_at_gamma_ev": 0.577, "failures": ["It gave no response to a field. Its ε∞ was very uneven or far too large, as a level in the gap can make it, and is left out."], "structure_from_the_learned_potential": {"cubic_cell_side_angstrom": 13.344, "positions_angstrom": {"As": [[1.899, 0.191, 9.258], [5.764, 8.075, 11.207], [2.383, 5.341, 11.401], [1.035, 10.445, 8.291], [1.45, 12.514, 7.141], [2.822, 2.344, 8.608], [4.419, 10.235, 6.303], [2.534, 2.877, 11.429], [11.93, 7.398, 3.585], [10.965, 2.453, 12.444], [6.093, 0.288, 4.415], [5.116, 2.059, 8.25], [1.069, 2.891, 0.083], [4.48, 12.688, 6.134], [4.44, 11.277, 2.761], [5.912, 4.609, 12.035], [11.003, 5.078, 3.723], [3.402, 5.453, 9.17], [9.045, 6.145, 4.779], [7.626, 11.679, 3.57], [9.581, 8.036, 3.33], [11.653, 11.012, 2.798], [7.95, 3.77, 13.043], [11.711, 0.092, 8.331], [6.512, 9.327, 5.316], [10.508, 11.903, 0.87], [6.32, 9.709, 2.901], [13.021, 1.07, 12.496], [1.887, 8.894, 11.523], [5.692, 7.03, 5.34], [4.228, 7.816, 9.242], [8.05, 12.153, 7.725]], "Ge": [[3.19, 9.811, 4.224], [8.236, 10.18, 9.218], [2.945, 5.201, 3.35], [11.013, 6.706, 10.713], [6.071, 7.083, 7.838], [11.814, 6.133, 7.467], [2.304, 12.343, 13.221], [8.986, 7.139, 1.114], [3.902, 7.564, 1.579], [0.743, 9.175, 0.294], [12.137, 11.091, 9.191], [9.726, 5.553, 12.619], [10.536, 9.91, 12.558], [9.271, 2.075, 4.665], [8.128, 1.82, 11.487], [3.401, 7.373, 4.483], [13.292, 5.344, 10.514], [6.399, 10.426, 10.799], [8.108, 12.326, 1.262], [1.542, 2.8, 4.316], [11.803, 4.169, 5.875], [10.517, 1.081, 1.081], [13.088, 1.261, 10.03], [6.358, 11.991, 12.798], [4.273, 11.028, 0.351], [3.984, 8.734, 12.742], [5.749, 12.938, 8.271], [5.492, 4.156, 9.613], [11.761, 8.114, 5.929], [9.416, 0.252, 9.181], [9.917, 11.192, 4.467], [2.418, 1.153, 1.184], [12.444, 13.182, 4.135], [1.76, 11.399, 10.936], [6.942, 5.196, 3.708], [4.727, 2.556, 12.592], [10.474, 9.403, 10.089], [0.657, 9.03, 6.282]], "S": [[4.552, 1.89, 1.35], [10.406, 9.921, 6.305], [2.006, 7.21, 6.248], [0.263, 6.694, 8.686], [1.913, 0.773, 3.352], [11.936, 1.618, 2.652], [1.079, 10.388, 4.542], [12.895, 3.395, 9.314], [4.717, 11.456, 9.672], [3.57, 3.615, 4.824], [0.092, 2.524, 5.967], [11.49, 4.395, 0.134], [0.839, 4.464, 3.017], [11.936, 8.441, 0.21], [10.308, 13.251, 5.339], [10.072, 3.017, 6.644], [1.551, 7.768, 1.807], [10.161, 5.704, 8.881], [7.943, 8.294, 8.013], [6.963, 5.076, 8.219], [7.28, 1.503, 5.821], [8.512, 9.077, 13.297], [6.964, 6.326, 1.629], [0.79, 11.273, 1.166], [9.239, 13.159, 11.441], [12.844, 11.48, 11.303], [8.294, 1.197, 1.572], [8.517, 2.32, 9.352], [5.966, 0.773, 11.658], [3.887, 5.268, 1.362]]}}, "structure_relaxed_by_dft": {"cubic_cell_side_angstrom": 13.322, "positions_angstrom": {"As": [[1.841, 0.157, 9.336], [5.844, 7.99, 11.252], [2.275, 5.658, 11.518], [1.08, 10.444, 8.213], [1.408, 12.58, 7.14], [2.712, 2.329, 8.871], [4.336, 10.298, 6.323], [2.594, 3.027, 11.474], [11.944, 7.471, 3.559], [10.975, 2.47, 12.371], [6.073, 0.266, 4.386], [4.999, 2.034, 8.285], [1.074, 2.74, 0.055], [4.408, 12.738, 6.147], [4.418, 11.252, 2.724], [5.931, 4.547, 12.028], [10.998, 5.132, 3.668], [3.334, 5.622, 9.276], [9.08, 6.225, 4.792], [7.619, 11.675, 3.525], [9.588, 8.116, 3.335], [11.714, 11.002, 2.779], [8.01, 3.757, 12.996], [11.671, 0.046, 8.269], [6.468, 9.467, 5.4], [10.585, 11.909, 0.846], [6.321, 9.714, 2.933], [12.976, 0.948, 12.434], [1.898, 8.585, 11.425], [5.7, 7.137, 5.315], [4.316, 7.884, 9.273], [7.988, 12.129, 7.72]], "Ge": [[3.155, 9.831, 4.219], [8.227, 10.136, 9.175], [3.023, 5.121, 3.41], [10.899, 6.727, 10.638], [6.074, 7.069, 7.784], [11.725, 6.159, 7.427], [2.291, 12.364, 13.062], [8.979, 7.182, 1.151], [3.861, 7.47, 1.61], [0.773, 9.013, 0.218], [12.146, 11.003, 9.15], [9.738, 5.608, 12.623], [10.559, 9.905, 12.543], [9.145, 2.175, 4.62], [8.108, 1.799, 11.435], [3.392, 7.397, 4.41], [13.21, 5.43, 10.511], [6.446, 10.359, 10.822], [8.155, 12.267, 1.228], [1.541, 2.776, 4.402], [11.759, 4.212, 5.831], [10.529, 1.123, 1.062], [13.03, 1.242, 10.001], [6.381, 11.911, 12.79], [4.236, 10.983, 0.303], [3.996, 8.64, 12.74], [5.682, 12.904, 8.326], [5.385, 4.159, 9.58], [11.701, 8.169, 5.918], [9.41, 0.218, 9.145], [9.93, 11.244, 4.407], [2.425, 1.047, 1.262], [12.454, 13.22, 4.137], [1.835, 11.153, 10.84], [6.953, 5.279, 3.759], [4.747, 2.467, 12.582], [10.445, 9.393, 10.091], [0.648, 9.013, 6.244]], "S": [[4.574, 1.805, 1.364], [10.441, 10.048, 6.303], [1.913, 7.15, 6.148], [0.194, 6.739, 8.652], [1.971, 0.749, 3.484], [12.008, 1.649, 2.586], [1.041, 10.413, 4.531], [12.795, 3.432, 9.361], [4.706, 11.362, 9.729], [3.555, 3.585, 4.993], [13.305, 2.492, 5.976], [11.575, 4.45, 0.01], [0.908, 4.41, 3.029], [11.907, 8.367, 0.172], [10.278, 0.001, 5.252], [9.945, 3.159, 6.593], [1.49, 7.567, 1.745], [10.068, 5.663, 8.853], [8.002, 8.213, 7.986], [6.788, 4.974, 8.039], [7.243, 1.477, 5.833], [8.512, 9.123, 13.286], [6.975, 6.303, 1.65], [0.915, 11.096, 1.081], [9.296, 13.167, 11.417], [12.88, 11.393, 11.252], [8.321, 1.17, 1.617], [8.517, 2.293, 9.296], [6.002, 0.692, 11.637], [3.972, 5.159, 1.402]]}}, "run_times": ["melt and quench on a learned NEP in LAMMPS, and an anneal on PET-MAD-S 1.6, 6 runs (100 atoms): 1,149 to 1,440 s each on 4 vCPUs (AMD EPYC).", "r²SCAN+rVV10 relaxation in VASP, 6 runs (100 atoms): 697 to 1,115 s each on 16 vCPUs (AMD EPYC, Intel Xeon).", "r²SCAN response to a field in VASP, 3 runs (100 atoms): 2,034 to 5,956 s each on 16 vCPUs (AMD EPYC, Intel Xeon).", "r²SCAN+rVV10 force constants in VASP, 3 runs (100 atoms): 441 to 682 s each on 16 vCPUs (AMD EPYC).", "r²SCAN+rVV10 elastic constants in VASP, 6 runs (100 atoms): 601 to 1,083 s each on 16 vCPUs (AMD EPYC, Intel Xeon).", "HSE06 levels in VASP, 4 runs (100 atoms): 156 to 202 s each on 16 vCPUs (AMD EPYC, Intel Xeon).", "r²SCAN optical spectrum in VASP, 4 runs (100 atoms): 513 to 883 s each on 16 vCPUs (AMD EPYC).", "r²SCAN response to a field in VASP, with no result: 119 s on 16 vCPUs (AMD EPYC)."]}